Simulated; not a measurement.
{"formula": "NH4ScAs2O7", "space_group": "P2_1/c", "property": "point defect", "of": {"defect": "Sc on As's site", "site": ["As", "4e", 0.4411, 0.6332, 0.6915]}, "method": {"name": "r²SCAN supercell at one k-point, searched from several starting structures in PBEsol, corrected for its size, and set against HSE06's band edges", "program": "VASP 6.6.1, with our DFT code for the band edges and the permittivity, and pydefect 0.10.1 for the correction"}, "notes": ["Charges from +2 to −2 were calculated, in a supercell of 120 atoms whose images lie 9.9 Å apart. There, at one mean-value k-point, away from Γ, VASP relaxed 17 defect structures with PBEsol, and then, with r²SCAN, the best at each charge that the defect held. A relaxation stops, often at its first step in the second functional, once it is predicted to gain under 4 meV more in the first or 8 meV in the second, and that gain is counted. One that runs out of steps may have up to 50 meV left. The size correction (after Kumagai and Oba) uses a static permittivity of 7.8 to 8.7 by axis.", "The remaining notes are on the crystal's structure and ground state.", "The gap in r²SCAN is typically 20 to 30% too narrow, by our tests."], "caution": "Some of these results are doubtful; see the notes after them.", "structure": {"cell": {"a": 7.826, "b": 10.795, "c": 8.851, "beta": 107.8}, "sites": [["N", "4e", 0.1793, 0.1552, 0.0542], ["H", "4e", 0.1075, 0.1221, 0.1264], ["H", "4e", 0.0989, 0.2122, -0.0314], ["H", "4e", 0.2113, 0.08, -0.0023], ["H", "4e", 0.2967, 0.1964, 0.1214], ["Sc", "4e", 0.238, 0.6055, 0.2591], ["As", "4e", 0.1321, 0.5937, 0.8298], ["As", "4e", 0.4411, 0.6332, 0.6915], ["O", "4e", 0.0054, 0.5153, 0.2749], ["O", "4e", 0.0822, 0.7315, 0.741], ["O", "4e", 0.1467, 0.5964, 0.019], ["O", "4e", 0.306, 0.6121, 0.5075], ["O", "4e", 0.3435, 0.5493, 0.8156], ["O", "4e", 0.3582, 0.0691, 0.776], ["O", "4e", 0.4591, 0.7199, 0.2565]], "relaxed_in": "r²SCAN", "starting_structure": "a measured one from the Crystallography Open Database"}, "values": {"host_band_gap_eV": 5.89, "stable_charges": [0, -1, -2], "further_charges_may_be_stable": true, "transition_levels": [{"charges": "0/-1", "above_valence_band_eV": 2.47, "below_conduction_band_eV": 3.42}, {"charges": "-1/-2", "above_valence_band_eV": 2.53, "below_conduction_band_eV": 3.36}], "formation_energy_with_fermi_level_at_valence_band_top_eV": {"0": 4.82, "-1": 7.3, "-2": 9.83}, "formation_energy_with_fermi_level_in_mid_gap_eV": 3.93, "growth_for_these_energies": {"chemical_potentials_from_elements_at_0_K_eV": {"Sc": -6.76, "As": -0.19}, "in_equilibrium_with": ["the phases into which the crystal would decompose, in its place", "solid As₂O₃ from the Materials Project", "solid H₂O from the Materials Project", "solid Sc(OH)₃ from the Materials Project", "solid ScAsO₄·H₂O (structure by analogy)"]}, "unpaired_electrons": {"0": 0, "-1": 1, "-2": 0}, "capture_of_a_carrier": {"charge_before": -1, "captures": "electron", "zero_phonon_line_eV": 3.36, "relaxation_energy_eV": 1.48, "mean_phonon_energy_meV": 79, "huang_rhys_factor": null, "classical_barrier_to_nonradiative_capture_eV": 0.6, "emission_peak_if_radiative_eV": 1.89, "emission_width_at_300_K_eV": 0.84}}, "ground_state": {"method": "r²SCAN", "program": "our DFT code", "energy_above_hull_meV_per_atom": 20, "magnetic_order": "none"}, "notes_on_the_results": {"notes": ["The perfect crystal gains by a distortion that a defect or a carrier set off in another calculation, so it is probably unstable at 0 K, and these numbers are for the undistorted form.", "From another starting structure this defect rearranged the whole cell, so a lower form exists, its energies are upper limits, and its levels may be wrong.", "Aligned by the mean electrostatic potential, HSE06's valence-band top lies 0.80 eV below r²SCAN's, and its conduction-band bottom 0.44 eV above r²SCAN's, whose gap is 4.64 eV with the supercell's settings. Unless it is said below, a deep level stays put while those edges move, so its depth changes by that edge's shift.", "At a charge of −2, it has 4 O at 1.94 to 2.06 Å, where As had 4 O at 1.66 to 1.77 Å. At a charge of −1, with one unpaired electron and 86% of the atoms' spin on two O, it has 4 O at 1.95 to 2.08 Å, where As had 4 O at 1.66 to 1.77 Å, and lies 0.3 Å off the site, and 4 H atoms have moved 0.6 to 0.8 Å off their sites. At a charge of 0, it has 5 O at 1.90 to 2.21 Å, where As had 4 O at 1.66 to 1.77 Å, and lies 0.5 Å off the site, and 2 O atoms have moved 0.7 to 0.9 Å off their sites, and two O have formed a bond of 1.50 Å. At a charge of +1, with one unpaired electron and 93% of the atoms' spin on two O, it has 5 O at 1.86 to 2.16 Å, where As had 4 O at 1.66 to 1.77 Å, and lies 0.7 Å off the site, and one O atom has moved 1.3 Å off its site, and two O have formed a bond of 1.35 Å.", "By these energies the crystal can't form from H₂, N₂ and O₂ at 1000 K and 1 bar (−0.71 eV for H, −1.03 eV for N and −1.10 eV for O), so, of the growths that its competing phases allow, the one that needs the least of those gases is taken, whether or not it is the best. These energies put the crystal 19 meV per atom above its competing phases of other formulas, which is within the functional's error, so it is taken as level with them, which narrows the chemical potentials' range or fixes them.", "At a charge of −1 the defect can capture an electron from the conduction-band bottom, which frees 3.36 eV. The atoms then move, by 5.8 amu^½ Å in mass-weighted distance, and give 1.48 eV to phonons, so the emission peaks at 1.89 eV. Of that relaxation, 0.40 eV is the correction for the cell's size, mostly for the ions' polarisation beyond it. The motion and its forces are only those within the cell. By the forces that set off that motion, the phonons' mean energy is 79 meV, and so the Huang–Rhys factor is 19. That makes the band 0.80 eV wide at half its height in the cold, and 0.84 eV at 300 K. The two states' parabolas cross 0.60 eV up, which is the classical barrier to capture without light. Any error in HSE06's gap passes into these energies. Stiff modes rule the phonons' mean energy, and far softer ones the atoms' motion, so that Huang–Rhys factor can't be trusted. The electron is taken from its band's edge, though by this method it first traps itself in this crystal, by 1.48 eV, which would lower the zero-phonon line by as much. In our tests in GaN, this method's emission peaks were 0.15 to 0.9 eV too low.", "It didn't settle on every site, so a lower one may have been missed. Where Sc has a partly filled d or f shell, its levels are less sure, since r²SCAN misplaces such a shell.", "At a charge of +1, but for the move of the valence-band top to HSE06's, holes are bound hardly more deeply than in the perfect crystal, if at all, and may lie on the host. So that charge isn't counted. Whether a charge more positive than 0 is stable isn't known, since that turns on an energy that this method can't give.", "These numbers aren't settled, and are only for information. With the Fermi level at the valence-band top, the formation energy came out at 3.41 eV at a charge of +2 and 3.29 eV at +1. Counted from the valence-band top, the runs put the level (+1/0) at 1.54 eV.", "With the Fermi level less than 0.98 eV below the conduction-band bottom its energy is below zero, so it would form until it had pushed the Fermi level back.", "The charge −1 is stable by only 0.03 eV, which is within this method's error, so it may not be stable at all. This Sc has no valence electron left to give once the defect's charge is −2, so at 0 the further holes are on the host's atoms. Only the nearest neighbours are listed, so longer bonds may be left out. HSE06 often makes so wide a gap too narrow, by a few tenths of an eV or, in the widest, by over 2 eV, so levels may lie further from one edge or both than is given, and one just inside the true gap may be missed. The edges' error also passes into the formation energies of charged states, and of those with a shallow or localised carrier.", "The remaining notes are on the crystal's structure and ground state.", "Learned potentials relaxed some other structures of this formula and put them higher, and DFT didn't calculate them, so one may still be lower."], "on_the_method": {"known_error": "This sort of defect wasn't checked systematically, but donors' levels deeper than 0.1 eV were 0.4 eV from measured ones on average, and anion vacancies' 0.6 eV; formation energies were 0.5 eV off for Schottky and Frenkel pairs, nearly all in halides, and a like calculation of neutral oxygen vacancies was 0.8 eV off."}}, "run_times": {"this_property": ["Our DFT code, r²SCAN single point, 2 runs (60 atoms): 6 s (16 k-points) and 25 s (60 k-points) on 16 vCPUs.", "Our DFT code, HSE06 single point (60 atoms, 8 k-points): 3.4 min on 32 vCPUs (Intel Xeon).", "Our DFT code, r²SCAN single point with band energies (60 atoms, 36 k-points, bands at 4 k-points): 23 s on 16 vCPUs (Intel Xeon).", "Our DFT code, r²SCAN DFPT Γ-point phonons, permittivity and Born charges with their ground state (60 atoms, 16 k-points, further k-points of its own for the field's response): 6.0 min on 16 vCPUs (Intel Xeon).", "pydefect, finite-size charge corrections, 19 runs: 2 to 3 s each on 4 vCPUs, summing to 42 s.", "Its runs, timed or not, include those on the perfect crystal, and any on an element, but not those behind its hull of competing phases."]}}